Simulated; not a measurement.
{"formula": "CsRbLi4As2", "space_group": "Pmm2", "property": "band gap", "method": {"name": "HSE06, without phonons or spin–orbit coupling, but for the values that name the coupling", "program": "dft", "known_error": "In our tests on 150 semiconductors to which it gave 1 to 4 eV, HSE06 missed the measured gap by 0.3 eV on average, and was up to about 1 eV too narrow in ionic ones."}, "values": {"band_gap_eV": 1.3, "gap_type": "direct", "valence_top_at": "Γ", "conduction_bottom_at": "Γ", "least_direct_gap_eV": 1.3, "band_gap_with_spin_orbit_eV": 1.29}, "structure": {"cell": {"a": 4.464, "b": 6.956, "c": 6.593}, "sites": [["Cs", "1a", 0, 0, 0], ["Rb", "1d", 0.5, 0.5, 0.1903], ["Li", "2g", 0, 0.1879, 0.5124], ["Li", "2h", 0.5, 0.3129, 0.6763], ["As", "1b", 0, 0.5, 0.7305], ["As", "1c", 0.5, 0, 0.462]], "relaxed_in": "r²SCAN+rVV10", "starting_structure": "a calculated one from the Open Quantum Materials Database"}, "ground_state": {"method": "r²SCAN+rVV10", "program": "dft", "energy_above_hull_meV_per_atom": 4, "band_gap_eV": 1.04, "magnetic_order": "none"}, "notes_on_the_results": {"notes": ["The gap with spin–orbit coupling is HSE06's, less the 0.01 eV that the coupling takes from the gap in r²SCAN on this structure."]}, "run_times": {"this_property": ["HSE06 single point with band energies (8 atoms, 64 k-points, bands at 2 k-points): 24 s on 16 vCPUs (Intel Xeon).", "r²SCAN single point, 2 runs (8 atoms): 10 s (48 k-points) and 17 s (180 k-points) on 4 vCPUs (Intel Xeon).", "r²SCAN single point with band energies, 2 runs (8 atoms, 48 k-points): 9 s (bands at 4 k-points) and 29 s (bands at 78 k-points) on 4 vCPUs (Intel Xeon).", "r²SCAN+SOC single point with band energies (8 atoms, 48 k-points, with a search for the band edges over many further k-points): 35 s on 16 vCPUs (Intel Xeon).", "Together these used 20 vCPU-minutes.", "Of these, the runs added for a study of the band edges with spin–orbit coupling (methods run: r²SCAN, r²SCAN+SOC) used 14 vCPU-minutes.", "A calculation may also rest on runs that weren't added for it."]}}